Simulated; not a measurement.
{"reaction": "ZnCl(OSiMe3) → ZnCl + OSiMe3", "what": "Loss of OSiMe3 from chloro(trimethylsiloxo)zinc as a radical, in the gas", "ligands": {"OSiMe3": "trimethylsiloxo"}, "about": "Each species is calculated as one uncharged molecule in vacuum, in its lowest form found, whatever its form in a real solid, liquid or vapour. Molecules are chosen to fill series, and some have never been made.", "series": ["Loss of OSiMe3 from MCl(OSiMe3) as a radical, in the gas", "Loss of X from ZnClX as a radical, in the gas", "Loss of OSiMe3 from Zn(OSiMe3)Z as a radical, in the gas"], "method": {"program": "The DFT code, in Gaussian basis sets, with all electrons and scalar relativity (X2C).", "structures": "Shapes, conformers and spins were searched with the learned potential OrbMol-v2. The lowest few of each spin were then relaxed in PBE0-D3(BJ), which also gave the harmonic vibrations. That used x2c-TZVPPall on C and H, and the energies' basis on other atoms.", "energies": "Single points on those structures, each with a search for lower electronic states, in x2c-TZVPPall (quadruple zeta from K on) with added diffuse functions, and with no counterpoise correction. Open shells are unrestricted, and so is a singlet where that lowers it. Each species has the spin that is lowest in ωB97M-V, which is the main method. ωB97M(2) is a double hybrid.", "CCSD(T)": "On restricted Hartree–Fock orbitals, in x2c-TZVPPall, plus MP2's change on going to x2c-QZVPPall with added diffuse functions. Hf to Hg instead have cc-pwCVTZ-PP and cc-pwCVQZ-PP, with core potentials. The valence is correlated, with any shells just under it, and the rest is frozen. It isn't extrapolated to a complete basis.", "thermal_terms": "An ideal gas at 1 bar, of rigid rotors with PBE0-D3(BJ)'s unscaled harmonic vibrations. The entropy of modes under about 100 cm⁻¹ is damped by Grimme's formula. Only one conformer counts, so entropies and free energies of floppy molecules are rough. All the methods share these terms, and the spin–orbit shift.", "charges_and_bond_orders": "Intrinsic charges and spin populations come from the DFT code's own form of intrinsic atomic orbitals, and bond orders are Wiberg–Mayer indices in similar orbitals.", "spin_orbit_coupling": "Only degenerate radicals' first-order lowering is counted, from their PBE0 orbitals, or for a free atom from the DFT code's built-in PBE atom."}, "check_against_measurements": "This reaction counts as unchecked, as the check had too few cases like it. On 36 measured main-group bond enthalpies (nearly all to H, halogens or alkyls, and none of them to Ga or In), ωB97M-V is off by a mean of 10 kJ/mol (3.1%), and passes the marks that were set beforehand.", "check_of_the_search": "Of 139 random reactions that were searched again, with 2.5 times the effort and other random starts, 0 of 263 species and 2 of 32 saddles came out over 4 kJ/mol lower. The largest fall in a barrier was 41 kJ/mol (13%). The reaction enthalpies moved by a mean of 0.1 kJ/mol (0.04%). That leaves out 1 whose repeat hadn't ended.", "doubts": ["Some of these results are doubtful; see the notes after them."], "products_less_reactants": {"enthalpy_at_298_K_kJ_per_mol": {"ωB97M-V": 420.6, "PBE0-D3(BJ)": 402.9, "r²SCAN-D4": 402.9, "ωB97M(2)": 431.8, "CCSD(T)": 448.6}, "agreement": "The 5 values agree on its sign. They span 46 kJ/mol, or 11% of ωB97M-V's.", "its_parts_kJ_per_mol": {"ωB97M-V electronic energy": 427.7, "spin–orbit shift": -0.7, "PBE0-D3(BJ) zero-point energy": -7.7, "heating to 298 K": 1.3}, "PBE0-D3(BJ)_entropy_at_298_K_J_per_mol_K": 158, "ωB97M-V_Gibbs_energy_at_1_bar_kJ_per_mol": {"298 K": 373, "500 K": 339, "700 K": 305}, "D3(BJ)_dispersion's_part_of_PBE0's_value_kJ_per_mol": 7.7}, "the_broken_bond_in_PBE0-D3(BJ)": {"ligand": "OSiMe3", "distances_Å": {"Zn–O": 1.74}, "bond_order": 0.45, "relaxed_force_constant_N_per_m": 388, "ligand's_intrinsic_charge_e": -0.73, "ligand's_Bader_charge_e": -0.62, "electronic_energy_to_part_the_unrelaxed_fragments_kJ_per_mol": 418, "their_relaxation_afterwards_kJ_per_mol": {"the rest": -4, "the ligand": -4}}, "ceilings_on_the_rate": {"method": "A rough ceiling, as no path was searched: the equilibrium constant, times the rate at which the two products would rejoin if every collision of hard spheres 5 Å across did so, and at most kT/h. A barrier to rejoining, a change of spin or the need to line up makes the real rate lower, perhaps by powers of ten. It's the forward rate alone, in the high-pressure limit, so a small molecule at a reactor's pressure can be far slower, and a surface far faster. The rates aren't checked against measurements, and an error of 10 kJ/mol changes one 8-fold at 300 °C. The methods share their entropies, whose error can be tenfold too, and isn't in the spread.", "200 °C": {"log10_of_the_rate_per_s": {"ωB97M-V": -28.2, "PBE0-D3(BJ)": -26.3, "r²SCAN-D4": -26.3, "ωB97M(2)": -29.4, "CCSD(T)": -31.3}, "spread_across_methods_in_powers_of_ten": 5.0, "in_ωB97M-V": {"set_by": "the products' parting", "ΔH_kJ_per_mol": 419, "log10_of_the_prefactor_of_exp(−ΔH/RT)_per_s": 18.1}}, "300 °C": {"log10_of_the_rate_per_s": {"ωB97M-V": -20.1, "PBE0-D3(BJ)": -18.5, "r²SCAN-D4": -18.5, "ωB97M(2)": -21.1, "CCSD(T)": -22.6}, "spread_across_methods_in_powers_of_ten": 4.2, "in_ωB97M-V": {"set_by": "the products' parting", "ΔH_kJ_per_mol": 419, "log10_of_the_prefactor_of_exp(−ΔH/RT)_per_s": 18.1}}, "400 °C": {"log10_of_the_rate_per_s": {"ωB97M-V": -14.4, "PBE0-D3(BJ)": -13.0, "r²SCAN-D4": -13.0, "ωB97M(2)": -15.2, "CCSD(T)": -16.5}, "spread_across_methods_in_powers_of_ten": 3.5, "in_ωB97M-V": {"set_by": "the products' parting", "ΔH_kJ_per_mol": 418, "log10_of_the_prefactor_of_exp(−ΔH/RT)_per_s": 18.0}}}, "species": [{"species": "ZnCl(OSiMe3)", "name": "chloro(trimethylsiloxo)zinc", "formula": "C3H9ClOSiZn", "spin": "singlet", "starts_relaxed": {"by the learned potential": 32, "by DFT, until clearly higher": 2}, "in_PBE0-D3(BJ)": {"bonds_to_the_centre": [{"ligand": "Cl", "count": 1, "distances_Å": {"Zn–Cl": 2.063}, "bond_order": 0.53, "relaxed_force_constant_N_per_m": 273, "ligand's_intrinsic_charge_e": -0.67}, {"ligand": "OSiMe3", "count": 1, "distances_Å": {"Zn–O": 1.74}, "bond_order": 0.45, "relaxed_force_constant_N_per_m": 388, "ligand's_intrinsic_charge_e": -0.73}], "angles_degrees": {"Cl–Zn–O": [177]}, "centre's_charge_e": {"intrinsic": 1.4, "Bader": 1.19}, "dipole_moment_D": 1.29, "highest_filled_level_eV": -7.95, "orbital_gap_eV": 6.65, "zero_point_energy_kJ_per_mol": 305.3, "entropy_at_298_K_J_per_mol_K": 453, "strongest_harmonic_infrared_bands_[cm⁻¹,km/mol]": [[759, 50], [856, 245], [1007, 560], [1274, 125], [3130, 42]], "atoms_Å": "Zn 0.000 0.000 0.000; Cl 0.152 1.379 -1.527; C 0.348 0.072 3.775; Si 0.422 -1.488 2.742; C 2.201 -2.049 2.600; C -0.615 -2.827 3.523; O -0.191 -1.200 1.245; H 0.723 -0.105 4.786; H -0.678 0.438 3.861; H 0.955 0.871 3.339; H 2.829 -1.275 2.150; H 2.621 -2.284 3.581; H 2.279 -2.945 1.980; H -0.591 -3.737 2.920; H -0.251 -3.075 4.523; H -1.657 -2.512 3.612"}}, {"species": "ZnCl", "name": "zinc monochloride", "formula": "ClZn", "spin": "doublet", "⟨S²⟩_in_ωB97M-V": 0.753, "starts_relaxed": {"by the learned potential": 8, "by DFT, until clearly higher": 1}, "in_PBE0-D3(BJ)": {"bonds_to_the_centre": [{"ligand": "Cl", "count": 1, "distances_Å": {"Zn–Cl": 2.141}, "bond_order": 0.5, "relaxed_force_constant_N_per_m": 191, "ligand's_intrinsic_charge_e": -0.76}], "centre's_charge_e": {"intrinsic": 0.76, "Bader": 0.58}, "centre's_intrinsic_spin_population": 0.76, "dipole_moment_D": 2.68, "highest_filled_level_eV": -6.67, "orbital_gap_eV": 3.07, "zero_point_energy_kJ_per_mol": 2.2, "entropy_at_298_K_J_per_mol_K": 244, "strongest_harmonic_infrared_bands_[cm⁻¹,km/mol]": [[376, 42]], "atoms_Å": "Zn 0.000 0.000 0.000; Cl 0.016 0.738 2.009"}}, {"species": "OSiMe3", "name": "trimethylsiloxyl radical", "formula": "C3H9OSi", "smiles": "C[Si](C)(C)[O]", "spin": "doublet", "⟨S²⟩_in_ωB97M-V": 0.754}], "notes_on_the_results": {"doubts": ["ωB97M-V's reaction energy is 28 kJ/mol below CCSD(T)'s 456 (both electronic), so the main value is unsure."]}, "run_times": ["search over shapes, conformers and spins, with the learned potential OrbMol-v2, 3 runs (2 to 16 atoms): 15 to 67 s each on 4 vCPUs (AMD EPYC).", "PBE0-D3(BJ) relaxations and vibrations, in the DFT code (16 atoms): 188 s on 8 vCPUs (AMD EPYC).", "single points in four functionals, with PBE0's charges and bond orders, in the DFT code (16 atoms): 112 s on 8 vCPUs (AMD EPYC).", "PBE0-D3(BJ) relaxations and vibrations, in the DFT code, 2 runs (2 to 14 atoms): 14 to 65 s each on 4 vCPUs (AMD EPYC).", "single points in four functionals, with PBE0's charges and bond orders, in the DFT code, 2 runs (2 to 14 atoms): 10 to 90 s each on 4 vCPUs (AMD EPYC).", "CCSD(T) in a triple-zeta basis, and MP2 in a quadruple-zeta one, in the DFT code, 2 runs (14 to 16 atoms): 172 to 324 s each on 16 vCPUs (AMD EPYC).", "CCSD(T) in a triple-zeta basis, and MP2 in a quadruple-zeta one, in the DFT code (2 atoms): 9 s on 4 vCPUs (AMD EPYC).", "PBE0-D3(BJ) single points of the two unrelaxed fragments, in the DFT code (14 atoms): 24 s on 4 vCPUs (AMD EPYC)."]}